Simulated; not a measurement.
{"formula": "SrCa2NpN4", "space_group": "Imma", "property": "refractive index and optical absorption", "method": {"name": "r²SCAN by independent particles, moved to HSE06's gap, without excitons, local fields, phonons or spin–orbit coupling", "program": "dft", "known_error": "We have no test on magnets, and in our tests on 54 other crystals with direct gaps over 1.2 eV, it missed the refractive index measured below the gap by 3% on average."}, "notes": ["In a magnet one shift for all transitions is crude, and those within an ion's own shell, which colour many such crystals, are missing. With Np, spin–orbit coupling could lower the edge by anything from almost nothing to about 1.2 eV, and no value from this spectrum is corrected for that. If p, d or f levels of Np form a band edge, spin–orbit coupling mixes them, which can brighten a weak or forbidden transition, though not one that parity forbids, and can shrink the spread between polarisations. r²SCAN misplaces the f levels of Np, so the transitions from or to them are unreliable.", "Spin–orbit coupling, which is left out, splits a partly filled f shell, and may change the gap and this spectrum markedly.", "The onsets share the error of HSE06's gap. We have no test on such magnets, and in our tests on four magnetic dioxides of actinides HSE06 missed the measured gap by 0.3 eV on average.", "The remaining notes are on the crystal's structure and ground state.", "A partly filled 5f shell has several states in r²SCAN, and a calculation can end in one that is up to 0.1 eV per atom above the lowest, with another gap and another ranking of the magnetic orders.", "The ground state's moments on neptunium are the spins alone, without the orbital moments that spin–orbit coupling brings. The real moments on neptunium, and their order, may be quite different, or they may vanish.", "r²SCAN puts the filled 5f levels of neptunium too high and the empty ones too low, so the real gap may be much wider than r²SCAN's.", "With spin–orbit coupling a gap in r²SCAN is usually too narrow, so it needn't be nearer the real one than the gap without.", "r²SCAN can choose the wrong magnetic order, or give one to a crystal that really has none."], "values": {"refractive_index_at_long_wavelengths": 2.5, "electronic_permittivity": 6.26, "refractive_index_at_589_nm": 2.72, "refractive_index_at_589_nm_by_polarisation": {"along a": 2.6, "along b": 2.8, "along c": 2.74}, "birefringence_at_long_wavelengths": 0.186, "birefringence_at_589_nm": 0.204, "abbe_number": null, "onset_of_direct_absorption_at_1_per_μm_eV": 2.52, "onset_above_band_gap_eV": 0.47, "onset_of_direct_absorption_at_10_per_μm_eV": 3.01, "direct_absorption_at_589_nm_per_μm": 0, "efficiency_of_an_ideal_solar_cell_0.5_μm_thick_by_direct_absorption_percent": 10.4}, "structure": {"cell": {"a": 6.946, "b": 7.121, "c": 10.053}, "sites": [["Sr", "4c", 0.25, 0.25, 0.25], ["Ca", "4a", 0, 0, 0], ["Ca", "4d", 0.25, 0.25, 0.75], ["Np", "4b", 0, 0, 0.5], ["N", "8h", 0, 0.0081, 0.6982], ["N", "8i", 0.2316, 0.25, 0.5039]], "relaxed_in": "r²SCAN", "starting_structure": "a calculated one from the Alexandria database"}, "ground_state": {"method": "r²SCAN", "program": "dft", "energy_above_hull_meV_per_atom": 69, "magnetic_order": "antiferromagnetic"}, "notes_on_the_results": {"notes": ["Every transition is moved up by 1.07 eV, which makes the least direct gap 2.19 eV, as in HSE06. The band gap in HSE06 is 2.05 eV, and without phonons nothing is absorbed between the two.", "The transition across r²SCAN's least direct gap is forbidden or nearly so: its Kane energy 2|p|²/m is under 0.01 eV. The first transition at that point whose mean Kane energy is 1 eV or more lies 1.51 eV higher.", "Direct absorption that is under 1 per μm, but can still matter in a thick piece, begins at the least direct gap of 2.19 eV.", "Some polarisation reaches 1 per μm at 2.43 eV, and at 2.59 eV all of them do, a spread of 0.17 eV. By axis, it is first reached at 2.59 eV along a, 2.53 eV along b and 2.43 eV along c. In between, the strongest absorption falls back to 1.6 per μm, at 2.54 eV.", "Up to 9 eV, the mean ε₂, smoothed by 0.1 eV, has a peak of 7.4 at 5.6 eV.", "The mean index rises by 0.2737 from 656 to 486 nm, for an Abbe number of 6.3, which doesn't count, since the crystal absorbs at or near those wavelengths.", "Sunlight (AM1.5G) offers 13.5 mA/cm² above the band gap of 2.05 eV, of which a film 500 nm thick on a mirror, with no reflection at its front, absorbs 6.5 by direct transitions. With only the radiative loss of a perfect absorber with that gap, a film's efficiency would be 10.4%."]}, "run_times": {"this_property": ["HSE06 single point with band energies, 2 runs (32 atoms, 18 k-points, bands at 7 k-points, spin-polarised): 8.0 to 16 min each on 16 vCPUs.", "PBEsol+U single point, 2 runs (32 atoms, 8 k-points, spin-polarised): 17 to 26 s each on 4 vCPUs (AMD EPYC).", "PBEsol+U search for the lowest filling of the orbitals (32 atoms, 8 k-points, spin-polarised, light settings): 14 s on 4 vCPUs (AMD EPYC).", "r²SCAN single point with independent-particle optics, 2 runs (32 atoms, 96 k-points, spin-polarised): 1.9 min (1 k-point for the optics, 150 empty bands) and 53 min (211 empty bands, k·p interpolation between the k-points) on 16 vCPUs (Intel Xeon).", "Together these used 21 vCPU-hours."]}}